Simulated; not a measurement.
{"formula": "PbHfO3", "space_group": "Pbam", "property": "the elastic constants, and the bulk, shear and Young's moduli", "method": {"name": "small strains, starting from the crystal as relaxed in r²SCAN", "program": "our DFT code", "run_in": "r²SCAN", "as_run": ["Our DFT code strained the relaxed crystal, in r²SCAN."], "in_general": "The cell is strained slightly along each independent direction, its atoms are relaxed, and the elastic constants are read from the stresses, in the ground state's own method and magnetic order. The moduli are Hill's means for a dense polycrystal at 0 K. They say how a perfect crystal gives at first, and nothing of when it yields or breaks. Our DFT code, VASP or ABINIT gives the forces and stresses, and our own scripts fit the constants to them. Outside our DFT code they also relax the atoms, and they correct VASP's stress for its cutoff."}, "notes": ["Our DFT code strained the relaxed crystal, in r²SCAN."], "structure": {"cell": {"a": 5.87, "b": 11.734, "c": 8.187}, "sites": [["Pb", "4g", 0.2062, 0.1301, 0], ["Pb", "4h", 0.1994, 0.1246, 0.5], ["Hf", "8i", 0.2413, 0.3762, 0.2504], ["O", "4e", 0, 0, 0.2927], ["O", "4f", 0, 0.5, 0.2683], ["O", "4g", 0.2039, 0.9017, 0], ["O", "4h", 0.2273, 0.8465, 0.5], ["O", "8i", 0.0286, 0.2394, 0.2221]], "relaxed_in": "r²SCAN", "starting_structure": "a measured one from the Crystallography Open Database"}, "values": {"bulk_modulus_in_GPa": 135, "shear_modulus_in_GPa": 79, "Young's_modulus_in_GPa": 198}, "notes_on_the_results": {"notes": ["Elastic constants in GPa (atoms relaxed under strains of about 1%, x along a and y in the plane of a and b): C₁₁ = 201, C₁₂ = 87.5, C₁₃ = 64.2, C₂₂ = 276, C₂₃ = 95.3, C₃₃ = 261, C₄₄ = 77.9, C₅₅ = 69.9, C₆₆ = 85.5.", "A polycrystal, by Hill's mean: bulk modulus 135 GPa, shear modulus 78.9 GPa, Young's modulus 198 GPa, Poisson's ratio 0.26."]}, "run_times": {"this_calculation": ["Our DFT code, r²SCAN relaxation in a fixed cell for the elastic constants, 7 runs (40 atoms, 36 k-points): from 44 s (3 steps) to 4.2 min (9 steps) on 16 vCPUs, summing to 15 min."]}}